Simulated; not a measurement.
{"formula": "MgZn2Ga3", "space_group": "Cmmm", "property": "orbital make-up of the electronic states", "method": {"name": "r²SCAN, with Löwdin's projections of the states", "program": "our DFT code", "known_error": "In our tests on 61 crystals, our DFT code and VASP agreed within 0.05 eV on a centre and 1 point on a share nine times in ten, but another choice of orbitals often changes a share by 10 to 60% of itself, and typically moves a centre by 0.1 eV, or by 0.3 for an early metal's d and 0.7 for a metal's p."}, "notes": ["Our DFT code projects the states on free atoms' orbitals, made orthogonal by Löwdin's method, and our own script averages over energy, so counts and shares are approximate.", "A shell's centre is the mean energy of the middle 80% of its filled states, over all its element's atoms, and its marks are the means around their 10% and 90% points. Its count includes its share of the bonds, so a formally empty shell has one too.", "In our tests against measurement (in arXiv:1505.05245 and arXiv:2007.11150), r²SCAN put the d states of Zn and Cd 1.6 to 3.2 eV too high.", "Energies are from the Fermi level, and states are counted down to −17 eV. A shell may have gaps between its marks, so its centre is a mean and needn't be a level. Weight in a distant band can pull a mark far out, and the centre too.", "Densities of states are of both spins, and are converged to about 5%, except beside narrow peaks and in dips. Those at the Fermi level are averaged over about 0.1 eV, so beside a steep edge they take in its tail.", "The rest of the states lies in shells that aren't named, such as most elements' outer s, or in no orbital, as between the atoms. Most metals' empty p shells aren't projected on, so their neighbours' counts and shares take in part of that weight."], "structure": {"cell": {"a": 4.062, "b": 12.195, "c": 4.012}, "sites": [["Mg", "2a", 0, 0, 0], ["Zn", "4i", 0, 0.328, 0], ["Ga", "2c", 0.5, 0, 0.5], ["Ga", "4j", 0, 0.1705, 0.5]], "relaxed_in": "r²SCAN", "starting_structure": "a calculated one from the Alexandria database"}, "values": {"filled_shells": {"Zn 3d": {"electrons_per_atom": 10.0, "centre_eV": -7.84, "lower_mark_eV": -8.2, "upper_mark_eV": -7.5}, "Ga 4s": {"electrons_per_atom": 1.4, "centre_eV": -6.13, "lower_mark_eV": -10.0, "upper_mark_eV": -1.5}, "Ga 4p": {"electrons_per_atom": 2.7, "centre_eV": -3.94, "lower_mark_eV": -8.6, "upper_mark_eV": -0.8}}, "states_at_the_fermi_level_per_eV_per_atom": 0.3, "mean_states_per_eV_per_atom_in_ranges_from_the_fermi_level": {"−1.5 to 0 eV": 0.3, "−0.3 to 0 eV": 0.3, "0 to 0.3 eV": 0.3, "0 to 1.5 eV": 0.32}, "shares_at_the_fermi_level_percent": {"Ga 4p": 53, "Ga 4s": 16, "Zn 3d": 1, "the rest": 29}, "states_at_the_fermi_level_per_eV_per_atom_of_its_element": {"Zn 3d": 0.011, "Ga 4s": 0.1, "Ga 4p": 0.32}}, "ground_state": {"method": "r²SCAN", "program": "our DFT code", "energy_above_hull_meV_per_atom": 90, "magnetic_order": "none"}, "notes_on_the_results": {"notes": ["Within 1.5 eV of the Fermi level the density of states, per eV and atom and averaged over about 0.1 eV, is highest (0.36) at the upper end of that range. Within 1.5 eV of the Fermi level it is lowest (0.30) at −0.20 eV."]}, "run_times": {"this_property": ["Our DFT code, r²SCAN single point with density of states (6 atoms, 9×9×9 k-mesh, 4,624-point k-mesh for the density of states): 19 s on 16 vCPUs (AMD EPYC)."]}}